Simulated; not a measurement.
{"formula": "C30H28N2NiS4", "space_group": "P-1", "property": "effective masses", "method": {"name": "r²SCAN+rVV10 without spin–orbit coupling or phonons, as the bare bands' conductivity masses, averaged over each edge's carriers at 300 K", "program": "The DFT code and BoltzTraP2 26.3.1"}, "notes": ["A carrier's mass is the harmonic mean over directions.", "The distance to the next band is the least at one k-point, among the states within 0.1 eV of the edge.", "A density-of-states mass gives the effective density of states at 300 K, and can lie under the conductivity mass where a band isn't parabolic.", "Values are capped at 50 mₑ. A heavier mass is only rough, and the interpolation's noise can make it far too light.", "Coordinates of k are in the reciprocal axes of the conventional cell."], "caution": "Some of these results are doubtful; see the notes after them.", "structure": {"cell": {"a": 6.312, "b": 10.319, "c": 10.895, "alpha": 75.21, "beta": 83.5, "gamma": 72.55}, "sites": [["N", "2i", 0.4144, 0.125, 0.1665], ["H", "2i", 0.0519, 0.0917, 0.398], ["H", "2i", 0.0388, 0.3901, 0.6123], ["H", "2i", 0.1471, 0.7569, 0.4568], ["H", "2i", 0.1368, 0.6423, 0.1824], ["H", "2i", 0.1682, 0.4282, 0.1101], ["H", "2i", 0.1332, 0.7089, 0.8287], ["H", "2i", 0.1644, 0.4962, 0.7535], ["H", "2i", 0.2841, 0.8439, 0.9125], ["H", "2i", 0.3438, 0.9578, 0.699], ["H", "2i", 0.3669, 0.779, 0.5948], ["H", "2i", 0.4322, 0.3777, 0.5441], ["H", "2i", 0.4684, 0.6806, 0.2507], ["H", "2i", 0.4444, 0.9579, 0.3241], ["H", "2i", 0.4842, 0.2476, -0.0067], ["Ni", "1a", 0, 0, 0], ["C", "2i", 0.0232, 0.2397, 0.5114], ["C", "2i", 0.1353, 0.1539, 0.4307], ["C", "2i", 0.1289, 0.3208, 0.5521], ["C", "2i", 0.2746, 0.0853, 0.1124], ["C", "2i", 0.2957, 0.5637, 0.1832], ["C", "2i", 0.3136, 0.4443, 0.1416], ["C", "2i", 0.2934, 0.6319, 0.825], ["C", "2i", 0.3112, 0.5127, 0.7827], ["C", "2i", 0.3556, 0.1475, 0.391], ["C", "2i", 0.3491, 0.3138, 0.5139], ["C", "2i", 0.4831, 0.5852, 0.2215], ["C", "2i", 0.4619, 0.226, 0.4354], ["C", "2i", 0.4768, 0.0598, 0.2992], ["C", "2i", 0.4593, 0.7822, 0.9099], ["C", "2i", 0.5192, 0.3455, 0.1378], ["S", "2i", 0.137, 0.9636, 0.1862], ["S", "2i", 0.2018, 0.1465, 0.9563]], "relaxed_in": "r²SCAN+rVV10", "starting_structure": "a measured one from the Crystallography Open Database"}, "values": {"electron_mass_mₑ": 39, "electron_masses_by_direction_mₑ": {"at 15° from [111]": 21, "at 17° from [01−1]": 40, "at 26° from [1−10]": "over 50"}, "electron_density_of_states_mass_mₑ": 15, "effective_density_of_conduction_states_at_300_K_per_cm3": 1.5e+21, "conduction_bottom_at": "zone-boundary point k = (0, 0.5, 0)", "distance_to_the_next_conduction_band_eV": 0.18, "hole_mass_mₑ": 43, "hole_masses_by_direction_mₑ": {"along a": 15, "at 17° from the normal to the ac plane": "over 50", "at 4° from the normal to the ab plane": "over 50"}, "hole_density_of_states_mass_mₑ": 15, "effective_density_of_valence_states_at_300_K_per_cm3": 1.5e+21, "valence_top_at": "zone-boundary point k = (0, 0.5, 0.5)", "distance_to_the_next_valence_band_eV": 0.04}, "ground_state": {"method": "r²SCAN+rVV10", "program": "dft", "energy_above_hull_meV_per_atom": 166, "magnetic_order": "none"}, "notes_on_the_results": {"notes": ["Electrons, whose edge lies at the zone-boundary point k = (0, 0.5, 0): 21.1 mₑ at 15° from [111], 40.4 at 17° from [01−1] and 210 at 26° from [1−10], with a harmonic mean of 39.0. Their density-of-states mass, with all bands and valleys, is 15.1 mₑ. At the edge's own wavevector, the next band lies 0.28 eV higher. Among the states within 0.1 eV of the edge, that vertical distance falls to about 0.18 eV.", "The valence band comes within 0.02 eV of its top at the zone-boundary point k = (0, 0.5, 0) too.", "Holes, whose edge lies at the zone-boundary point k = (0, 0.5, 0.5): 14.7 mₑ along a, 970 at 17° from the normal to the ac plane and 4700 at 4° from the normal to the ab plane, with a harmonic mean of 43.2. Their band comes within 0.02 eV of that edge at the zone-boundary point k = (0, 0.5, 0), where the gap counts as direct. Their density-of-states mass, with all bands and valleys, is 15.0 mₑ. At the edge's own wavevector, the next band lies 0.06 eV lower. Among the states within 0.1 eV of the edge, that vertical distance falls to about 0.04 eV.", "HSE06 puts the conduction bottom at zone-boundary point k = (0, 0, 0.5), so the electrons' masses may differ from these.", "The gap of these bands, 1.92 eV, is well under HSE06's with spin–orbit coupling, 3.58, so their edges may be other states than the real ones, or have other shapes.", "The remaining notes are on the crystal's structure and ground state.", "Its volume ends 8% smaller than in the measured structure from which it began. The calculation leaves out thermal and zero-point expansion.", "In our tests on crystals of molecules, so narrow a gap in r²SCAN+rVV10 was typically 40 to 50% narrower than HSE06's."], "on_the_method": {"known_error": "We have no test on crystals of molecules or on bands as narrow as its electrons' and holes', whose masses depend strongly on the functional, and whose real carriers often hop as small polarons."}}, "run_times": {"this_property": ["r²SCAN+rVV10 single point with band energies, 5 runs (65 atoms, 16 k-points): from 9 s (bands at 1 k-point) to 1.7 min (bands at 320 k-points) on 16 vCPUs, summing to 3.5 min.", "BoltzTraP2, band interpolation and Boltzmann transport (65 atoms, 5 bands, 253 irreducible k-points): 3 s on 4 vCPUs (Intel Xeon).", "Together these used 56 vCPU-minutes."]}}